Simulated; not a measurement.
{"material": "amorphous SiO₂/largely crystalline HfO₂ with an oxide layer of 50% Lu and 50% Mo", "family": "dipole layers between amorphous silica and largely crystalline hafnia", "design": {"dopant": "Lu", "codopant": "Mo", "share": 50}, "added_cations_1e14_per_cm2": {"Lu": 3.63, "Mo": 3.63}, "method": "Learned potentials made this structure. NEP89 quenched the two films, and PET-MAD relaxed them, and then, with every mass set to 25 u, melted the middle of the stack at 5000 K, held it at 3200 K for 4.5 ps, cooled it to 1400 K in 9 ps and then to 100 K, and relaxed it. r²SCAN at 500 eV (PAW, Γ point, dipole correction) then relaxed it for up to 12 steps, towards 0.12 eV/Å. Atoms tagged 0 stayed where the potentials put them, and those tagged 2 moved as one body. The undoped stacks' and crystalline oxides' values were calculated beforehand in the DFT code, with the same PAW files. A threshold shift is the vacuum step of a blank, which is the same stack with a layer of HfO₂, less this stack's.", "check_against_measurements": "This method missed its check: for six elements, differences between mean shifts were 0.32 V off, where 0.25 was allowed and predicting no change gives 0.44. That supports a large change's direction, and not its size. The other quantities are unchecked. No measured shift was compared for Lu. No measured shift was compared for Mo.", "limits": "There is no silicon channel, gate metal or fixed charge, and the layer was put at the interface by hand. The potentials have no explicit long-range electrostatics. PET-MAD's energies favour large dipoles more than r²SCAN's do, so it probably exaggerates differences between layers. The slab's free faces can set its gap. The melt's height is fixed by an assumed volume for each oxide, which the added thickness mostly repeats.", "note": "This is one small glass. Its step scatters from glass to glass by 0.6 to 1.2 V, depending on the layer, so only the mean of many is a prediction. A state's shares are as the DFT code divides it among the atoms, and another division would give other shares.", "zero_of_the_shifts": "The blank only adds HfO₂ to HfO₂, which should shift nothing, yet its vacuum step lies 0.26 ± 0.05 V from that of the stack with no layer, for an unknown cause. So the zero of these shifts is unsure by about that much, and those from the blank were mostly more negative than the measured ones. This layer's mean shift is negative from the blank and positive from the stack with no layer, so the calculation doesn't show which way it moves a threshold.", "threshold_shift_of_all_cells_V": {"mean": -0.122, "standard_error": 0.081, "cells": 127, "mean_from_the_stack_with_no_layer": 0.147}, "r2SCAN": {"vacuum_step_hafnia_less_silica_eV": -1.761, "slab_gap_eV": 2.195, "highest_filled_state_shares": {"Si": 0.03, "O": 0.9, "Hf": 0.0, "Mo": 0.0, "Lu": 0.07}, "lowest_empty_state_shares": {"Si": 0.0, "O": 0.38, "Hf": 0.02, "Mo": 0.58, "Lu": 0.02}, "threshold_shift_V": -0.171, "largest_force_left_eV_per_angstrom": 0.07, "dopants": {"Lu": {"effective_coordination_number": 5.4, "oxygen_bond_angstrom": 2.208, "share_of_its_oxygens_on_Si": 0.32, "share_of_its_oxygens_on_Hf": 0.37}, "Mo": {"effective_coordination_number": 4.14, "oxygen_bond_angstrom": 1.804, "share_of_its_oxygens_on_Si": 0.06, "share_of_its_oxygens_on_Hf": 0.5}}, "Si_O_Si_bridges": 45, "oxygens_on_one_Si": 6, "O_O_bonds": 0}, "structure_from_the_learned_potentials": {"cell_angstrom": [10.5, 10.5, 30.0], "elements": "Si O O O O Si Si O O O Si O Si O O Si Si O Si Si O O O O O O O Si O O Si O O O O O O O Si O Si Si O O Si O Si O O O O Si O O O O Si O O O Si O O Si O O Si O O Si Si Si O Hf Hf O O O O O O O O Hf O Hf O O O O O Hf O Hf O Hf O O O O O Hf Hf O O Hf Hf O O O O O Hf Hf O O O O Hf Hf O O O O Hf Hf O O O O Hf Hf O O Hf Hf O Hf Hf O O O Hf O O Mo O Mo O Lu Lu O O O O O O O O O Mo Lu O Mo O O O O O Lu", "tags": "00000101101101110010101010110010110000110110010101101101111000011010010022122212111111222121212112212111221211122211112212211211122222211221221111111111111111111111111111", "positions_angstrom": [[2.89, 8.423, 5.844], [7.888, 6.806, 6.192], [8.286, 2.009, 7.171], [9.665, 8.575, 5.696], [4.387, 8.602, 5.269], [9.478, 1.323, 12.625], [6.776, 9.222, 8.726], [4.148, 3.323, 9.865], [2.596, 0.448, 14.188], [8.072, 8.752, 7.862], [1.099, 5.933, 14.703], [10.391, 5.034, 10.704], [1.938, 3.24, 6.911], [7.329, 10.474, 9.592], [1.216, 8.492, 12.092], [9.434, 6.067, 9.883], [1.843, 8.073, 8.385], [3.144, 2.26, 6.432], [10.357, 8.654, 11.137], [1.388, 6.0, 6.386], [6.225, 2.062, 10.589], [4.971, 0.527, 5.679], [2.226, 6.208, 11.412], [1.742, 9.541, 5.487], [8.114, 6.245, 10.824], [8.966, 5.626, 8.38], [10.26, 7.486, 9.981], [7.985, 7.184, 12.147], [0.643, 9.047, 7.844], [0.4, 2.81, 6.607], [0.464, 1.049, 10.116], [2.182, 4.626, 6.148], [6.47, 7.707, 12.343], [9.352, 2.576, 13.593], [7.006, 9.18, 5.434], [5.868, 2.868, 6.123], [1.496, 6.551, 7.917], [10.315, 5.756, 6.088], [2.51, 7.775, 11.353], [6.024, 8.263, 9.838], [8.16, 8.385, 6.267], [6.854, 0.645, 11.011], [8.012, 0.841, 12.074], [10.125, 0.452, 6.216], [8.85, 5.644, 6.757], [2.059, 1.428, 10.042], [0.329, 9.528, 6.306], [2.37, 8.313, 9.85], [4.987, 1.571, 8.182], [10.27, 1.886, 11.291], [0.724, 5.085, 13.276], [9.874, 1.693, 7.188], [6.637, 3.974, 13.572], [5.705, 10.163, 11.622], [2.157, 7.042, 5.409], [8.994, 8.464, 11.978], [5.509, 8.58, 11.369], [2.009, 3.689, 11.257], [0.09, 10.017, 10.388], [5.635, 9.435, 7.599], [4.702, 1.822, 6.59], [6.578, 3.609, 8.485], [3.113, 8.473, 7.461], [1.195, 4.997, 11.691], [10.204, 0.071, 13.301], [1.97, 3.516, 8.496], [2.567, 2.982, 9.916], [10.328, 1.296, 8.673], [8.047, 4.34, 6.293], [5.504, 2.662, 9.29], [7.188, 3.207, 7.015], [5.518, 9.542, 5.985], [3.452, 1.996, 22.904], [10.452, 0.525, 24.297], [2.739, 3.935, 17.041], [6.948, 1.995, 22.908], [5.197, 4.483, 24.673], [5.203, 6.924, 24.724], [5.369, 0.618, 20.752], [5.204, 9.732, 24.67], [1.202, 10.424, 16.63], [3.979, 9.107, 19.001], [8.697, 8.424, 21.012], [3.502, 10.235, 20.585], [5.256, 3.432, 20.994], [8.441, 7.158, 19.233], [10.449, 4.523, 22.716], [10.446, 7.247, 22.911], [10.457, 9.774, 22.712], [6.992, 3.189, 18.942], [1.704, 9.73, 24.668], [6.928, 9.856, 20.587], [3.449, 4.524, 22.718], [4.82, 7.291, 19.6], [10.45, 1.998, 22.91], [7.094, 4.35, 20.627], [1.706, 9.18, 20.929], [3.45, 7.244, 22.914], [8.698, 4.483, 24.672], [1.353, 7.464, 14.491], [6.954, 7.243, 22.905], [3.305, 4.008, 20.311], [5.359, 9.191, 17.225], [4.995, 7.059, 17.597], [1.704, 1.671, 24.72], [3.453, 0.525, 24.295], [5.269, 1.852, 19.02], [8.696, 6.927, 24.731], [7.031, 0.623, 18.925], [5.078, 1.471, 14.641], [8.811, 3.156, 20.976], [3.456, 9.769, 22.713], [6.95, 5.777, 24.3], [8.698, 3.113, 23.199], [8.67, 0.492, 20.858], [10.085, 5.777, 15.496], [4.715, 4.168, 15.935], [9.63, 3.473, 18.678], [6.949, 0.527, 24.299], [8.7, 8.363, 23.196], [9.827, 8.711, 18.704], [1.698, 4.479, 24.672], [8.704, 9.736, 24.664], [6.465, 5.922, 19.553], [10.478, 4.422, 20.258], [1.699, 8.36, 23.196], [8.071, 6.396, 17.376], [0.013, 0.606, 19.126], [10.248, 5.867, 18.531], [5.198, 1.676, 24.726], [5.199, 3.115, 23.198], [5.203, 8.361, 23.197], [1.694, 6.922, 24.726], [6.95, 9.773, 22.715], [10.445, 5.775, 24.302], [8.66, 1.729, 19.24], [1.533, 3.428, 21.136], [1.701, 3.113, 23.196], [3.447, 5.775, 24.304], [9.728, 8.963, 15.959], [8.698, 1.676, 24.726], [6.951, 4.521, 22.717], [10.297, 9.711, 20.571], [4.926, 0.756, 17.385], [8.407, 6.458, 13.513], [10.151, 10.098, 17.317], [3.987, 9.46, 15.825], [9.755, 4.686, 17.154], [4.377, 3.767, 18.429], [8.124, 7.514, 15.505], [1.039, 9.509, 14.411], [6.892, 8.992, 16.114], [6.342, 6.146, 15.284], [4.21, 5.469, 13.308], [0.541, 3.679, 16.593], [2.231, 5.24, 15.607], [8.262, 4.057, 16.336], [3.991, 8.191, 11.799], [8.812, 5.669, 20.572], [9.061, 0.963, 17.142], [3.778, 0.794, 15.471], [6.124, 5.218, 17.412], [3.577, 5.953, 20.236], [5.373, 4.902, 14.391], [1.834, 4.279, 18.844], [5.212, 8.562, 21.156], [2.838, 2.117, 16.384], [3.329, 1.585, 19.792], [6.808, 8.454, 19.079], [8.714, 4.365, 14.127]]}, "structure_after_r2SCAN": {"cell_angstrom": [10.5, 10.5, 30.0], "elements": "Si O O O O Si Si O O O Si O Si O O Si Si O Si Si O O O O O O O Si O O Si O O O O O O O Si O Si Si O O Si O Si O O O O Si O O O O Si O O O Si O O Si O O Si O O Si Si Si O Hf Hf O O O O O O O O Hf O Hf O O O O O Hf O Hf O Hf O O O O O Hf Hf O O Hf Hf O O O O O Hf Hf O O O O Hf Hf O O O O Hf Hf O O O O Hf Hf O O Hf Hf O Hf Hf O O O Hf O O Mo O Mo O Lu Lu O O O O O O O O O Mo Lu O Mo O O O O O Lu", "tags": "00000101101101110010101010110010110000110110010101101101111000011010010022122212111111222121212112212111221211122211112212211211122222211221221111111111111111111111111111", "positions_angstrom": [[2.89, 8.423, 5.844], [7.888, 6.806, 6.192], [8.286, 2.009, 7.171], [9.665, 8.575, 5.696], [4.387, 8.602, 5.269], [9.498, 1.228, 12.61], [6.776, 9.222, 8.726], [4.154, 3.32, 9.855], [2.61, 0.204, 14.082], [8.072, 8.752, 7.862], [1.105, 5.718, 14.661], [10.4, 4.981, 10.661], [1.938, 3.24, 6.911], [7.324, 10.468, 9.595], [1.224, 8.416, 12.095], [9.448, 6.039, 9.872], [1.843, 8.073, 8.385], [3.144, 2.26, 6.432], [10.37, 8.617, 11.128], [1.388, 6.0, 6.386], [6.211, 2.039, 10.596], [4.971, 0.527, 5.679], [2.229, 6.146, 11.398], [1.742, 9.541, 5.487], [8.116, 6.206, 10.794], [8.966, 5.626, 8.38], [10.281, 7.448, 9.976], [7.995, 7.137, 12.118], [0.643, 9.047, 7.844], [0.4, 2.81, 6.607], [0.487, 1.009, 10.097], [2.182, 4.626, 6.148], [6.485, 7.66, 12.335], [9.405, 2.457, 13.615], [7.006, 9.18, 5.434], [5.868, 2.868, 6.123], [1.496, 6.551, 7.917], [10.315, 5.756, 6.088], [2.524, 7.71, 11.341], [6.04, 8.243, 9.832], [8.16, 8.385, 6.267], [6.844, 0.622, 11.017], [8.013, 0.806, 12.07], [10.125, 0.452, 6.216], [8.85, 5.644, 6.757], [2.083, 1.384, 9.997], [0.329, 9.528, 6.306], [2.377, 8.278, 9.853], [4.987, 1.571, 8.182], [10.291, 1.818, 11.291], [0.718, 4.94, 13.219], [9.874, 1.693, 7.188], [6.623, 3.733, 13.422], [5.706, 10.123, 11.626], [2.157, 7.042, 5.409], [8.996, 8.418, 11.948], [5.523, 8.538, 11.363], [2.014, 3.618, 11.238], [0.138, 9.969, 10.371], [5.635, 9.435, 7.599], [4.702, 1.822, 6.59], [6.578, 3.609, 8.485], [3.113, 8.473, 7.461], [1.2, 4.926, 11.646], [10.209, -0.046, 13.256], [1.97, 3.516, 8.496], [2.582, 2.942, 9.889], [10.328, 1.296, 8.673], [8.047, 4.34, 6.293], [5.511, 2.656, 9.29], [7.188, 3.207, 7.015], [5.518, 9.542, 5.985], [3.484, 1.579, 22.793], [10.484, 0.109, 24.186], [2.756, 3.642, 16.941], [6.98, 1.579, 22.798], [5.229, 4.066, 24.563], [5.235, 6.508, 24.614], [5.386, 0.209, 20.643], [5.236, 9.316, 24.559], [1.275, 10.12, 16.558], [4.001, 8.697, 18.884], [8.742, 8.022, 20.912], [3.532, 9.824, 20.474], [5.297, 3.01, 20.881], [8.47, 6.772, 19.175], [10.481, 4.107, 22.606], [10.478, 6.83, 22.801], [10.489, 9.358, 22.602], [7.029, 2.828, 18.817], [1.737, 9.313, 24.557], [6.955, 9.474, 20.475], [3.481, 4.108, 22.607], [4.876, 6.889, 19.48], [10.482, 1.582, 22.8], [7.132, 3.949, 20.522], [1.737, 8.767, 20.823], [3.482, 6.828, 22.803], [8.73, 4.066, 24.562], [1.358, 7.252, 14.479], [6.986, 6.826, 22.795], [3.344, 3.608, 20.206], [5.288, 8.781, 17.073], [5.037, 6.642, 17.481], [1.736, 1.255, 24.609], [3.485, 0.109, 24.184], [5.286, 1.46, 18.91], [8.728, 6.511, 24.621], [7.053, 0.269, 18.839], [5.104, 1.172, 14.579], [8.84, 2.752, 20.867], [3.488, 9.353, 22.602], [6.982, 5.36, 24.19], [8.73, 2.696, 23.088], [8.705, 0.09, 20.738], [10.099, 5.517, 15.452], [4.716, 3.883, 15.816], [9.688, 3.099, 18.569], [6.981, 0.111, 24.189], [8.732, 7.946, 23.086], [9.86, 8.362, 18.594], [1.73, 4.063, 24.562], [8.736, 9.319, 24.554], [6.522, 5.537, 19.462], [10.522, 4.035, 20.161], [1.732, 7.944, 23.086], [8.122, 6.053, 17.303], [0.088, 0.247, 19.056], [10.284, 5.517, 18.465], [5.23, 1.26, 24.616], [5.231, 2.698, 23.088], [5.235, 7.944, 23.087], [1.726, 6.505, 24.615], [6.983, 9.356, 22.605], [10.477, 5.359, 24.191], [8.698, 1.35, 19.124], [1.567, 3.017, 21.027], [1.733, 2.697, 23.086], [3.479, 5.358, 24.193], [9.756, 8.704, 15.868], [8.73, 1.259, 24.615], [6.983, 4.104, 22.607], [10.333, 9.323, 20.461], [4.918, 0.353, 17.288], [8.439, 6.353, 13.446], [10.221, 9.79, 17.254], [3.994, 9.126, 15.639], [9.772, 4.366, 17.077], [4.418, 3.38, 18.317], [8.166, 7.249, 15.485], [1.013, 9.302, 14.336], [6.885, 8.685, 16.052], [6.457, 5.792, 15.194], [4.255, 5.332, 13.237], [0.577, 3.398, 16.483], [2.238, 4.992, 15.537], [8.255, 3.751, 16.274], [4.008, 8.12, 11.783], [8.843, 5.259, 20.491], [9.114, 0.647, 17.081], [3.791, 0.487, 15.377], [6.201, 4.779, 17.315], [3.657, 5.549, 20.146], [5.383, 4.65, 14.288], [1.878, 3.944, 18.762], [5.24, 8.155, 21.043], [2.88, 1.823, 16.303], [3.355, 1.179, 19.679], [6.846, 8.068, 18.989], [8.659, 4.217, 14.072]]}, "run_times": ["melt and quench of 2 cells with the learned potential PET-MAD, 64 runs (170 atoms): 2,502 to 6,261 s each on 4 vCPUs (AMD EPYC, Intel Xeon).", "r²SCAN relaxation, 128 runs (170 atoms): 121 to 1,230 s each on 16 vCPUs (AMD EPYC, Intel Xeon).", "HSE06 single point, 4 runs (170 atoms): 420 to 879 s each on 16 vCPUs (AMD EPYC)."]}